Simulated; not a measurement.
{"series": "Guests put into the same voids of amorphous WN, in which only the guest changes", "guest": "Ir", "host": "amorphous WN", "what": "One extra Ir atom, put in turn into each cell's roomiest void and the roomiest that lies 4.5 Å or more from that, and the lowest way that was found out of the place in which it comes to rest. That can be the site of a host atom, which it has pushed away. These are single hops, often uphill or with neighbours moving too, and not a path across the film.", "method": "Plane-wave PAW DFT in our DFT code, in neutral cells at the host's own lattice, with a Gaussian smearing of 0.1 eV and no vibrational terms. r²SCAN relaxed the atoms to about 0.025 eV/Å, and ran climbing-image elastic bands to 0.06, at the one k-point (¼, ¼, ¼) and without the program's default test that a top has only one unstable direction. Its energies are single points with a search for lower electronic states, on a shifted 2×2×2 mesh, with a smooth cutoff centred on 570 eV, and are extrapolated to no smearing. PBEsol and RPBE have the same structures, scaled to the host's volume in that functional, with no relaxation or search of their own, so a very low barrier can come out negative. They start from r²SCAN's state, or for a foreign guest from V to Ni afresh, with a moment on it.", "search": "The learned potential PET-MAD-S 1.6 let the guest fall, up to six times, to any lower state that it found within 2 Å or behind a barrier under 0.3 eV. It then pulled it in up to 16 directions until it rested in a well 2 Å or more away, and relaxed up to six of those paths. r²SCAN ran up to four of the lowest. From r²SCAN's start, another learned potential then made bands to up to 32 points around the guest, and r²SCAN ran up to three of the lowest. Where r²SCAN met a lower start, both searches proposed again from there, for up to six rounds in all. r²SCAN's lowest band from the last start that moves the guest 1.8 Å or more is given, with any that ends in a well preferred. In 5 of the voids a like guest's result pointed to a much lower path or site, so its path, or its whole structure with this guest in its place, was tried too, with more rounds from any lower start. ", "definitions": "The solution energy is the cell's with the guest, less the host's and that of an atom of the guest's element. Where the host relaxed to a lower state once the guest was taken out, that state is the reference (host_settled_by_eV). The barrier is the path's top over its start, and the top over the element is the sum of those two. Any settling of the glass along the path counts in its top and end. Where the guest's resting place includes the chief moves of a still lower state, which the same cell reached once a guest was taken out in another run, that one is the reference (host_settled_in_another_run_by_eV). An element's reference is its crystal, relaxed in each functional: face-centred cubic Ir. A rate is (kT/h) exp(−barrier/kT), with that prefactor assumed, for a guest that is already at the start. It ignores the hop back, and so is no rate of diffusion. Neighbours lie within 0.45 Å of the sum of the two covalent radii. Charges and volumes are Bader's, and are null where the program warned of unstable basins at or beside the guest, and for Be, whose charges proved erratic. Moments are Hirshfeld's, and in a host that is otherwise no magnet a small one on the cell alone may be an artefact. atoms_near lists those within 3.6 Å of the guest, by their x, y and z from it in Å. band is at the one k-point, and gives each image's distance of the guest from its start in Å, and its energy in eV. Of the other bands, an unfinished one was usually stopped as too high, so its top is no saddle, and one to no well ends under 0.05 eV below its top. band's_warnings are the program's own codes. estimated_change_at_a_relaxed_volume_eV comes from the pressures and the bulk modulus, and isn't included in any value.", "lab_check": "This missed its check. It rests on three loose measurements of Cu's activation energy, with a mark of 25% on average. The last probably includes the energy of solution, and our mean top over the element is 58% under it. We found no value that we could use for amorphous Ta–N, Ta–Si–N, Ti–Si–N, W–N or a carbide. In 32 scored cases in metallic glasses the same barrier was on average 53% off, and too low in all. So these single hops' barriers and rates shouldn't be taken for those of long-range diffusion. No solution energy was checked.", "known_errors": "Sites differ, so in nitrides and carbides a case's mean solution energy has a standard error of about 0.24 eV (34% of its typical size), and its mean barrier one of 0.23 eV (18%). In other hosts those are 0.16 eV (26%) and 0.18 eV (16%). A missed path leaves a barrier too high, and a missed site leaves a solution energy too high and usually its barrier too low. A settling of the glass that no run exposed counts as binding, and leaves a solution energy too low. The later rounds of the search lowered the first round's top by over 0.1 eV in 161 of 791 voids. In 5% of hops the motion across the top is chiefly the host's, so the barrier of the guest's own step may differ. In 15 cases, a search twice as hard from another seed moved 90 solution energies by a mean of 0.24 eV (31% of their mean size): 22 down and 14 up by over 0.1 eV, and at worst by 2.0. It moved 88 barriers by a mean of 0.29 eV (22% of their mean size): 22 down and 24 up by over 0.1 eV, and at worst by 2.5. It moved those 15 cases' mean barriers by a mean of 0.16 eV (12% of their mean size). Going from the one k-point to the mesh moved 1309 barriers of voids and vacancies by a mean of 0.05 eV (5% of their mean size), and a 3×3×3 mesh then moved 16 voids' barriers by a mean of 0.02 eV (1% of their mean size). VASP's r²SCAN, on the same structures, differed from 23 barriers by a mean of 0.005 eV (0.5% of their mean size). The test of a top's order left 13 voids' barriers unchanged, 12 of them in metallic glasses. Three more, in trial cells of nitrides, gave no comparison, as the repeat found a lower start. No larger cell was tried.", "the_host": {"cells": "3 periodic cells with no surface, chosen from four or five for a low energy and no strong Bragg peak, though so small a cell can be partly ordered or demixed. Learned potentials quenched them from the melt (NEP89, under 1 GPa, at about 200 and 500 K/ps; PET-MAD-S 1.6 at about 300 K/ps), with springs to keep hot anions from pairing. The learned PET-MAD-S 1.6 annealed each briefly and kept whichever of 360 or more local disturbances, swaps of unlike atoms among them, lowered it, and r²SCAN relaxed it to about zero stress. Such a glass can still settle further, and a deposited film can be more porous, less pure or crystalline.", "atoms_in_a_cell": {"N": 56, "W": 56}, "in_r²SCAN_without_spin": {"density_g_cm3": 14.01, "one_cell's_rough_bulk_modulus_GPa": 280, "states_at_the_Fermi_level_per_eV_and_atom": 0.3, "mean_Bader_charges_e": {"N": -1.47, "W": 1.47}}}, "over_the_voids": {"solution_energy_eV": {"count": 6, "mean": {"r²SCAN": 0.6, "PBEsol": 0.42, "RPBE": 0.78}, "r²SCAN's_range": [-0.44, 1.44], "r²SCAN's_standard_error": 0.32, "methods'_agreement_beyond_0.05_eV": {"on_each_member's_sign": {"agree": 5, "disagree": 1}, "on_each_pair's_order": {"agree": 14, "disagree": 0, "too_close_to_tell": 1}}}, "barrier_eV": {"count": 6, "mean": {"r²SCAN": 1.78, "PBEsol": 1.64, "RPBE": 1.63}, "r²SCAN's_range": [1.29], "r²SCAN's_standard_error": 0.16, "methods'_agreement_beyond_0.05_eV": {"on_each_member's_sign": {"agree": 6, "disagree": 0}, "on_each_pair's_order": {"agree": 13, "disagree": 1, "too_close_to_tell": 1}}}, "top_over_the_element_eV": {"count": 6, "mean": {"r²SCAN": 2.39, "PBEsol": 2.06, "RPBE": 2.41}, "r²SCAN's_range": [1.4, 3.53], "r²SCAN's_standard_error": 0.32, "methods'_agreement_beyond_0.05_eV": {"on_each_member's_sign": {"agree": 6, "disagree": 0}, "on_each_pair's_order": {"agree": 13, "disagree": 0, "too_close_to_tell": 2}}}}, "voids": [{"cell": 1, "solution_energy_eV": {"r²SCAN": 0.88, "PBEsol": 0.56, "RPBE": 1.06}, "barrier_eV": {"r²SCAN": 1.97, "PBEsol": 1.84, "RPBE": 1.78}, "top_over_the_element_eV": {"r²SCAN": 2.85, "PBEsol": 2.41, "RPBE": 2.83}, "end_over_start_eV": {"r²SCAN": 1.81, "PBEsol": 1.8, "RPBE": 1.61}, "log10_of_the_hop's_rate_per_s": {"100 °C": {"r²SCAN": -13.7, "PBEsol": -12.0, "RPBE": -11.1, "spread": 2.6}, "400 °C": {"r²SCAN": -1.6, "PBEsol": -0.7, "RPBE": -0.1, "spread": 1.5}}, "in_r²SCAN": {"start's_distance_from_the_void_Å": 1.0, "at_the_start": {"neighbours": {"N": {"count": 2, "shortest_Å": 2.35, "mean_Å": 2.44}, "W": {"count": 7, "shortest_Å": 2.59, "mean_Å": 2.77}}, "charge_e": -0.54, "volume_Å³": 18.1, "moment_μB": 0.0, "atoms_near": "N -2.08 -0.98 0.51; N -0.65 1.17 -2.13; W -0.50 1.52 2.04; W -0.69 -2.33 1.01; W 2.26 -0.39 1.33; W 1.47 1.03 -2.01; W -0.68 2.57 -0.63; W 1.70 2.15 0.58; N 1.41 -1.13 -2.14; N -2.04 1.80 0.72; N 0.97 -1.86 2.15; N 2.98 0.74 -0.38; N -1.94 -1.35 -2.14; N -1.44 -0.19 2.86; W -0.31 -0.81 -3.19; N -0.32 -3.27 -0.55"}, "host_atoms_displaced_over_1_Å_at_the_start": {"N": 2, "W": 1}, "rise_in_the_cell's_pressure_on_insertion_GPa": 0.11, "estimated_change_at_a_relaxed_volume_eV": {"solution_energy": 0.0, "barrier": -0.04}, "at_the_top": {"neighbours": {"N": {"count": 2, "shortest_Å": 1.99, "mean_Å": 2.05}, "W": {"count": 7, "shortest_Å": 2.44, "mean_Å": 2.9}}, "charge_e": -0.34, "volume_Å³": 19.8, "moment_μB": 0.0, "atoms_near": "N -0.19 -1.25 -1.54; N 1.43 1.44 0.62; W -0.12 2.05 -1.32; W 0.93 0.22 2.38; W 1.06 -2.34 -0.43; N 1.93 -1.45 1.15; W -1.77 -0.28 -2.25; W -2.13 -1.55 1.70; N -0.49 -1.20 2.91; N -2.12 2.02 -1.29; W 1.07 -0.68 -2.98; N -1.98 -2.74 0.34; W 0.46 2.96 1.69; W 3.40 0.81 -0.44"}, "moving_most_across_the_top": "the guest", "at_the_end": {"neighbours": {"N": {"count": 3, "shortest_Å": 1.97, "mean_Å": 2.06}, "W": {"count": 6, "shortest_Å": 2.43, "mean_Å": 2.76}}, "charge_e": -0.18, "volume_Å³": 18.7, "moment_μB": 0.0}, "jump_Å": 2.45, "neighbours_left_behind": 6, "other_atoms_that_moved_over_1_Å": [], "band": [[0.0, 0.0], [0.2, 0.08], [0.2, 0.25], [0.4, 0.53], [0.7, 1.01], [1.0, 1.41], [1.2, 1.63], [1.5, 1.95], [1.8], [2.2, 2.08], [2.5, 1.98]], "other_bands'_tops_eV": ["2.26 (to no well)", "2.79 (to no well)", "2.68 (unfinished)"], "proposed_paths_that_gave_no_band": 1, "moved_with_spin": false, "rise_in_the_cell's_pressure_from_start_to_top_GPa": 1.72}}, {"cell": 1, "doubts": ["Some of these results are doubtful; see the notes after them."], "solution_energy_eV": {"r²SCAN": 1.36, "PBEsol": 1.03, "RPBE": 1.42}, "barrier_eV": {"PBEsol": 2.18, "RPBE": 2.2}, "top_over_the_element_eV": {"r²SCAN": 3.53, "PBEsol": 3.21, "RPBE": 3.62}, "end_over_start_eV": {"PBEsol": 0.72, "RPBE": 0.79}, "log10_of_the_hop's_rate_per_s": {"100 °C": {"r²SCAN": -16.4, "PBEsol": -16.6, "RPBE": -16.9, "spread": 0.5}, "400 °C": {"r²SCAN": -3.1, "PBEsol": -3.2, "RPBE": -3.4, "spread": 0.3}}, "host_settled_by_eV": {"r²SCAN": 0.39}, "in_r²SCAN": {"start's_distance_from_the_void_Å": 0.4, "at_the_start": {"neighbours": {"N": {"count": 2, "shortest_Å": 2.18, "mean_Å": 2.19}, "W": {"count": 9, "shortest_Å": 2.57, "mean_Å": 2.85}}, "charge_e": -0.48, "volume_Å³": 16.8, "moment_μB": 0.0, "atoms_near": "N -1.78 0.58 -1.12; N 1.33 1.63 -0.66; W -1.57 -1.48 -1.40; W 1.42 -1.11 1.89; W -1.90 1.84 0.58; W -0.46 2.03 -1.74; W -1.45 -1.79 1.55; N 1.51 1.04 2.14; W 0.61 2.58 0.96; N 2.73 -0.90 0.40; N 0.34 -2.64 1.22; W -0.42 0.41 2.93; W 2.05 -1.88 -1.18; N -2.30 0.21 1.99; N 0.16 -2.51 -1.73; N 0.40 0.76 -3.13; N -2.86 -1.59 0.17; W 3.27 0.83 -0.50"}, "host_atoms_displaced_over_1_Å_at_the_start": {"N": 1}, "rise_in_the_cell's_pressure_on_insertion_GPa": 1.31, "estimated_change_at_a_relaxed_volume_eV": {"solution_energy": -0.07, "barrier": 0.0}, "at_the_top": {"neighbours": {"N": {"count": 3, "shortest_Å": 1.99, "mean_Å": 2.09}, "W": {"count": 7, "shortest_Å": 2.46, "mean_Å": 2.81}}, "charge_e": 0.1, "volume_Å³": 16.0, "moment_μB": 0.0, "atoms_near": "N 0.57 1.69 -0.90; N -0.16 -1.84 0.91; N -2.05 0.06 -0.86; W 2.30 0.61 -0.62; W 1.93 -1.15 1.14; W -2.07 -0.92 1.22; N -1.71 1.07 1.68; W -0.83 1.24 -2.26; W -0.50 2.63 0.60; N 0.04 -2.01 -2.09; N 1.21 2.42 1.71; W -0.96 -3.03 -0.72; N 2.61 -0.49 -2.10; W -3.06 1.53 0.15"}, "moving_most_across_the_top": "the guest", "at_the_end": {"neighbours": {"N": {"count": 4, "shortest_Å": 2.02, "mean_Å": 2.15}, "W": {"count": 7, "shortest_Å": 2.61, "mean_Å": 2.81}}, "charge_e": 0.1, "volume_Å³": 15.4, "moment_μB": 0.0}, "jump_Å": 3.38, "neighbours_left_behind": 9, "other_atoms_that_moved_over_1_Å": [], "band": [[0.0, 0.0], [0.4, 0.15], [0.9, 0.61], [1.0, 0.83], [1.1, 1.02], [1.2, 1.05], [1.7, 1.67], [2.2, 1.84], [2.5, 2.03], [3.2, 1.52], [3.4, 0.63]], "other_bands'_tops_eV": ["2.07", "2.31 (unfinished)", "2.68 (unfinished)", "2.78 (unfinished)", "2.93 (unfinished)", "4.22 (unfinished)"], "moved_with_spin": false, "rise_in_the_cell's_pressure_from_start_to_top_GPa": 0.03}, "notes_on_the_results": {"doubts": ["The host settled by 0.4 eV around this guest, so its cell is no longer quite the one that other guests met."]}}, {"cell": 2, "doubts": ["Some of these results are doubtful; see the notes after them."], "solution_energy_eV": {"r²SCAN": 1.44, "PBEsol": 1.26, "RPBE": 1.55}, "barrier_eV": {"r²SCAN": 1.3, "PBEsol": 1.18, "RPBE": 1.09}, "top_over_the_element_eV": {"r²SCAN": 2.74, "PBEsol": 2.43, "RPBE": 2.64}, "end_over_start_eV": {"r²SCAN": 0.49, "PBEsol": 0.14, "RPBE": 0.22}, "log10_of_the_hop's_rate_per_s": {"100 °C": {"r²SCAN": -4.7, "PBEsol": -3.0, "RPBE": -1.8, "spread": 2.9}, "400 °C": {"r²SCAN": 3.4, "PBEsol": 4.3, "RPBE": 5.0, "spread": 1.6}}, "host_settled_by_eV": {"r²SCAN": 1.4}, "in_r²SCAN": {"start's_distance_from_the_void_Å": 0.6, "at_the_start": {"neighbours": {"N": {"count": 2, "shortest_Å": 2.05, "mean_Å": 2.07}, "W": {"count": 6, "shortest_Å": 2.61, "mean_Å": 2.79}}, "charge_e": -0.17, "volume_Å³": 18.7, "moment_μB": 0.0, "atoms_near": "N -1.58 1.21 0.49; N 0.50 -1.86 -0.80; W -0.55 2.36 -0.97; W 1.37 -0.43 -2.24; W -0.33 1.97 1.91; W -2.62 -0.51 0.75; N 0.54 1.34 -2.36; N -0.05 0.14 2.92; W 2.83 0.64 0.39; N 2.08 -1.18 1.78; W 2.30 -1.91 -0.06; N -2.24 -2.02 -0.42; N 1.77 2.08 1.45; N -0.33 -2.87 1.87; N 3.19 -0.54 -1.35; W -0.78 -3.45 -0.13"}, "host_atoms_displaced_over_1_Å_at_the_start": {"N": 5}, "rise_in_the_cell's_pressure_on_insertion_GPa": 1.3, "estimated_change_at_a_relaxed_volume_eV": {"solution_energy": -0.07, "barrier": -0.1}, "at_the_top": {"neighbours": {"N": {"count": 3, "shortest_Å": 2.02, "mean_Å": 2.1}, "W": {"count": 5, "shortest_Å": 2.5, "mean_Å": 2.84}}, "charge_e": 0.1, "volume_Å³": 18.2, "moment_μB": 0.0, "atoms_near": "N 1.16 1.65 -0.05; N -0.81 -0.30 1.88; N 1.28 -1.70 0.63; W 2.28 0.20 -1.00; W -1.74 1.55 1.03; W -1.27 1.73 -1.89; N -2.68 0.70 -0.73; W 0.05 -2.28 2.19; W 1.62 -2.43 -1.22; N -0.11 -2.49 -2.08; N -0.31 0.56 -3.26; W 0.22 3.49 0.01; W -3.35 -1.07 -0.41; W 0.64 -1.16 -3.33; W 2.58 -1.36 2.10"}, "moving_most_across_the_top": "the guest", "at_the_end": {"neighbours": {"N": {"count": 3, "shortest_Å": 1.99, "mean_Å": 2.06}, "W": {"count": 8, "shortest_Å": 2.55, "mean_Å": 2.93}}, "charge_e": 0.09, "volume_Å³": 17.4, "moment_μB": 0.0}, "jump_Å": 2.54, "neighbours_left_behind": 6, "other_atoms_that_moved_over_1_Å": [], "band": [[0.0, 0.0], [0.1, 0.27], [0.2, 0.26], [0.4, 0.41], [0.7, 0.88], [1.1, 1.18], [1.4, 1.31], [1.9, 1.13], [2.4, 0.71], [2.5, 0.53], [2.5, 0.46]], "other_bands'_tops_eV": ["1.40", "1.43", "1.67 (unfinished)", "2.21 (unfinished)"], "proposed_paths_that_gave_no_band": 1, "moved_with_spin": false, "rise_in_the_cell's_pressure_from_start_to_top_GPa": 1.12}, "notes_on_the_results": {"doubts": ["The host settled by 1.4 eV around this guest, so its cell is no longer quite the one that other guests met."]}}, {"cell": 2, "doubts": ["Some of these results are doubtful; see the notes after them."], "solution_energy_eV": {"r²SCAN": -0.17, "PBEsol": -0.35, "RPBE": 0.09}, "barrier_eV": {"r²SCAN": 2.14, "PBEsol": 2.14, "RPBE": 1.9}, "top_over_the_element_eV": {"r²SCAN": 1.97, "PBEsol": 1.8, "RPBE": 1.99}, "end_over_start_eV": {"r²SCAN": 1.94, "PBEsol": 2.03, "RPBE": 1.75}, "log10_of_the_hop's_rate_per_s": {"100 °C": {"r²SCAN": -16.0, "PBEsol": -16.1, "RPBE": -12.8, "spread": 3.3}, "400 °C": {"r²SCAN": -2.9, "PBEsol": -2.9, "RPBE": -1.1, "spread": 1.8}}, "host_settled_by_eV": {"r²SCAN": 0.33}, "in_r²SCAN": {"start's_distance_from_the_void_Å": 0.8, "at_the_start": {"neighbours": {"N": {"count": 3, "shortest_Å": 2.08}, "W": {"count": 8, "shortest_Å": 2.61, "mean_Å": 2.89}}, "charge_e": -0.2, "volume_Å³": 16.9, "moment_μB": 0.0}, "host_atoms_displaced_over_1_Å_at_the_start": {"W": 1}, "rise_in_the_cell's_pressure_on_insertion_GPa": 1.53, "estimated_change_at_a_relaxed_volume_eV": {"solution_energy": -0.01, "barrier": -0.12}, "at_the_top": {"neighbours": {"N": {"count": 2, "shortest_Å": 1.92, "mean_Å": 2.02}, "W": {"count": 8, "shortest_Å": 2.49, "mean_Å": 2.86}}, "charge_e": -0.22, "volume_Å³": 17.3, "moment_μB": 0.0, "atoms_near": "N 1.16 0.94 -1.20; N -1.51 -1.44 -0.36; W -2.12 1.32 0.05; W 1.78 -0.87 1.59; W -0.90 0.35 2.51; N 0.32 -1.39 -2.41; W 0.06 -2.68 -0.82; N -1.98 0.82 -1.90; W 2.23 -0.76 -1.68; W -0.05 0.77 -2.79; N 0.05 -1.63 2.59; W 2.82 1.35 -0.11; N -1.64 2.24 1.80; W -3.09 -1.14 0.89; N 3.38 -0.92 0.10"}, "moving_most_across_the_top": "the guest", "at_the_end": {"neighbours": {"N": {"count": 2, "shortest_Å": 1.96, "mean_Å": 2.0}, "W": {"count": 7, "shortest_Å": 2.49, "mean_Å": 2.77}}, "charge_e": -0.19, "volume_Å³": 16.7, "moment_μB": 0.0}, "jump_Å": 2.8, "neighbours_left_behind": 7, "other_atoms_that_moved_over_1_Å": ["N 1.7", "W 1.3"], "band": [[0.0, 0.0], [0.7, 0.93], [1.0, 2.01], [1.6, 0.86], [1.8, 0.73], [2.5, 2.14], [2.8, 1.96]], "other_bands'_tops_eV": ["2.21", "2.22", "3.41 (unfinished)", "3.94 (unfinished)"], "moved_with_spin": false, "rise_in_the_cell's_pressure_from_start_to_top_GPa": 2.11}, "notes_on_the_results": {"doubts": ["The host settled by 0.3 eV around this guest, so its cell is no longer quite the one that other guests met."]}}, {"cell": 3, "solution_energy_eV": {"r²SCAN": 0.56, "PBEsol": 0.41, "RPBE": 0.78}, "barrier_eV": {"r²SCAN": 1.29, "PBEsol": 1.07, "RPBE": 1.24}, "top_over_the_element_eV": {"r²SCAN": 1.85, "PBEsol": 1.47, "RPBE": 2.03}, "end_over_start_eV": {"r²SCAN": 1.07, "PBEsol": 1.04, "RPBE": 1.07}, "log10_of_the_hop's_rate_per_s": {"100 °C": {"r²SCAN": -4.5, "PBEsol": -1.5, "RPBE": -3.9, "spread": 3.0}, "400 °C": {"r²SCAN": 3.5, "PBEsol": 5.2, "RPBE": 3.8, "spread": 1.7}}, "host_settled_in_another_run_by_eV": {"r²SCAN": 0.34}, "in_r²SCAN": {"start's_distance_from_the_void_Å": 1.6, "at_the_start": {"neighbours": {"N": {"count": 2, "shortest_Å": 2.06, "mean_Å": 2.25}, "W": {"count": 8, "shortest_Å": 2.65, "mean_Å": 2.9}}, "charge_e": -0.45, "volume_Å³": 18.9, "moment_μB": 0.0, "atoms_near": "N -0.77 1.00 -1.62; N 2.00 -1.15 -0.83; W -0.58 2.56 -0.34; W 1.00 1.64 1.83; N -0.38 -2.48 0.99; W 0.30 -1.26 2.38; W -1.69 0.74 2.01; W 2.68 -0.19 0.81; W -1.13 -2.60 -0.87; N -0.81 2.53 1.70; N 2.58 1.93 0.51; W 1.08 -1.98 -2.41; N -0.96 -1.69 -2.71; N 1.19 2.91 -1.24; W -2.72 0.87 -1.85; N -2.98 -0.86 1.78; W -0.59 0.23 -3.52"}, "host_atoms_displaced_over_1_Å_at_the_start": {"N": 2, "W": 1}, "rise_in_the_cell's_pressure_on_insertion_GPa": 0.98, "estimated_change_at_a_relaxed_volume_eV": {"solution_energy": -0.06, "barrier": 0.0}, "at_the_top": {"neighbours": {"N": {"count": 2, "shortest_Å": 2.15, "mean_Å": 2.24}, "W": {"count": 9, "shortest_Å": 2.43, "mean_Å": 2.9}}, "charge_e": -0.69, "volume_Å³": 19.2, "moment_μB": 0.0}, "moving_most_across_the_top": "the guest", "at_the_end": {"neighbours": {"N": {"count": 1, "shortest_Å": 2.22, "mean_Å": 2.22}, "W": {"count": 8, "shortest_Å": 2.34, "mean_Å": 2.74}}, "charge_e": -0.9, "volume_Å³": 19.5, "moment_μB": 0.0}, "jump_Å": 2.94, "neighbours_left_behind": 7, "other_atoms_that_moved_over_1_Å": ["N 2.0", "W 1.1"], "band": [[0.0, 0.0], [0.3, 0.26], [0.6, 0.67], [0.9, 0.62], [1.2, 0.51], [1.5, 0.67], [1.6, 0.88], [1.8, 1.07], [2.0, 1.32], [2.5, 1.38], [2.9, 1.1]], "other_bands'_tops_eV": ["1.38", "3.71 (unfinished)", "3.90 (unfinished)", "5.53 (unfinished)"], "moved_with_spin": false, "rise_in_the_cell's_pressure_from_start_to_top_GPa": 0.04}}, {"cell": 3, "doubts": ["Some of these results are doubtful; see the notes after them."], "solution_energy_eV": {"r²SCAN": -0.44, "PBEsol": -0.38, "RPBE": -0.23}, "barrier_eV": {"r²SCAN": 1.84, "PBEsol": 1.41, "RPBE": 1.58}, "top_over_the_element_eV": {"r²SCAN": 1.4, "PBEsol": 1.03, "RPBE": 1.35}, "end_over_start_eV": {"r²SCAN": 1.82, "PBEsol": 1.36, "RPBE": 1.53}, "log10_of_the_hop's_rate_per_s": {"100 °C": {"r²SCAN": -11.9, "PBEsol": -6.1, "RPBE": -8.5, "spread": 5.8}, "400 °C": {"r²SCAN": -0.6, "PBEsol": 2.6, "RPBE": 1.3, "spread": 3.2}}, "host_settled_by_eV": {"r²SCAN": 0.15}, "in_r²SCAN": {"start's_distance_from_the_void_Å": 2.1, "at_the_start": {"neighbours": {"N": {"count": 2, "shortest_Å": 2.09, "mean_Å": 2.09}, "W": {"count": 7, "shortest_Å": 2.61, "mean_Å": 2.76}}, "charge_e": -0.53, "volume_Å³": 18.6, "moment_μB": 0.0, "atoms_near": "N -1.35 -1.47 -0.63; N 0.72 0.66 -1.86; W -2.25 -0.86 1.02; W 0.35 -2.64 -0.23; W 2.37 1.11 -0.78; W -0.34 2.37 -1.32; W -0.05 2.26 1.63; W 0.54 -1.06 2.56; N 1.15 2.71 0.10; W -2.33 1.77 0.41; N 0.13 0.98 3.13; N 2.49 -0.59 2.18; N -1.42 -1.64 2.58; N 0.84 -2.88 1.59; W 3.35 -1.08 0.36; N -3.54 0.25 -0.41"}, "host_atoms_displaced_over_1_Å_at_the_start": {"N": 1, "W": 1}, "rise_in_the_cell's_pressure_on_insertion_GPa": 2.2, "estimated_change_at_a_relaxed_volume_eV": {"solution_energy": -0.09, "barrier": 0.0}, "at_the_top": {"neighbours": {"N": {"count": 3, "shortest_Å": 1.96, "mean_Å": 2.15}, "W": {"count": 8, "shortest_Å": 2.53, "mean_Å": 2.83}}, "charge_e": -0.19, "volume_Å³": 16.6, "moment_μB": 0.0, "atoms_near": "N 0.21 -1.28 1.47; N 2.02 0.73 -0.17; N -0.92 1.00 -1.89; W -1.96 1.58 -0.27; W 1.17 1.39 -1.96; W -0.57 -2.72 0.11; W -0.33 -0.92 -2.61; W 1.06 2.54 0.49; W 2.24 -1.17 -1.29; N -2.41 0.57 1.54; W -0.94 -0.49 2.84; N -2.38 -2.14 0.25; W -1.12 2.07 2.21; N -0.83 3.15 0.35; N 1.63 -2.86 -0.38; N -3.13 0.14 -1.22; W 1.82 -2.47 1.65"}, "moving_most_across_the_top": "the guest", "at_the_end": {"neighbours": {"N": {"count": 3, "shortest_Å": 1.98, "mean_Å": 2.11}, "W": {"count": 8, "shortest_Å": 2.5, "mean_Å": 2.84}}, "charge_e": -0.12, "volume_Å³": 16.2, "moment_μB": 0.0}, "jump_Å": 2.45, "neighbours_left_behind": 4, "other_atoms_that_moved_over_1_Å": [], "band": [[0.0, 0.0], [0.1, 0.28], [0.8, 0.8], [1.4, 0.87], [1.8, 0.69], [1.9, 1.31], [2.3, 1.8], [2.5, 1.74]], "other_bands'_tops_eV": ["1.80", "2.29", "2.40 (unfinished)", "2.98 (unfinished)", "2.99 (unfinished)"], "moved_with_spin": false, "rise_in_the_cell's_pressure_from_start_to_top_GPa": -0.04}, "notes_on_the_results": {"doubts": ["The end lies under 0.05 eV below the top, on the band or in the single points, so the guest may fall straight back."]}}], "run_times": ["a search for paths on the learned potential PET-MAD-S 1.6 (113 atoms): 4,642 s on 16 vCPUs (AMD EPYC).", "r²SCAN relaxations and elastic bands in our DFT code, for a guest in a void, 18 runs (113 atoms): 51 to 179 s each on one H200.", "searches for saddles and their ends with a learned potential, and not DFT, 15 runs (113 atoms): 49 to 194 s each on one shared H100.", "a search for paths on the learned potential PET-MAD-S 1.6, 8 runs (113 atoms): 1,323 to 2,920 s each on 4 vCPUs (AMD EPYC, AMD EPYC 9755, Intel Xeon).", "r²SCAN relaxations and elastic bands in our DFT code, for a guest in a void, 16 runs (113 atoms): 40 to 164 s each on one H100.", "searches for lower electronic states, and single points in r²SCAN, PBEsol and RPBE, in our DFT code, 4 runs (112 to 113 atoms): 32 to 98 s each on one H200.", "searches for lower electronic states, and single points in r²SCAN, PBEsol and RPBE, in our DFT code, 9 runs (112 to 113 atoms): 31 to 103 s each on one H100.", "r²SCAN relaxation of an element's crystal in our DFT code (1 atoms): 9 s on 8 vCPUs (AMD EPYC).", "PBEsol relaxation of an element's crystal in our DFT code (1 atoms): 7 s on 8 vCPUs (AMD EPYC).", "RPBE relaxation of an element's crystal in our DFT code (1 atoms): 7 s on 8 vCPUs (AMD EPYC)."]}